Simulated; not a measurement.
{"formula": "RbK3(O2)4", "space_group": "I4/mmm", "property": "relaxed structure and formation energy", "method": {"name": "r²SCAN", "program": "dft", "known_error": "On oxides and halides in our tests, it missed measured formation enthalpies by 0.07 eV per atom and volumes by 1% on average. Its competing phases and elements may have used any of our builds. Put on one zero, their energies agreed within 0.13 meV per atom in nine of ten, but about one magnetic run in fifty ended in another state."}, "notes": ["The hull is built from a list of measured and predicted phases of these elements, in the same method. Most of those were relaxed by a learned potential and then loosely by DFT, which in a few left the potential's cell as it was.", "A label such as K1 counts that element's sites, in the structure's order.", "The formation energy is relative to bcc Rb, bcc K and O₂ molecules.", "Our list of phases has no other structure of this formula, so none was compared.", "Its gap is called direct or indirect in the zone of the magnetic cell, which is twice as large as the crystal's primitive cell and folds its bands.", "Where the moments lie on non-metals, the gap in r²SCAN can be far narrower than a hybrid functional's.", "r²SCAN can choose the wrong magnetic order, or give one to a crystal that really has none."], "caution": "Some of these results are doubtful; see the notes after them.", "values": {"formation_energy_eV_per_atom": -0.911, "energy_above_hull_meV_per_atom": 32, "cohesive_energy_eV_per_atom": 3.08, "band_gap_eV": 0.4, "gap_is_direct": false, "least_direct_gap_eV": 0.41, "density_g_per_cm3": 2.4, "volume_Å3_per_atom": 19.09, "magnetic_order": "antiferromagnetic", "kind_of_order_is_decided_in_this_method": false, "net_moment_μB_per_formula_unit": 0.0, "dimensions_of_bonding": 3, "is_polar": false, "nearest_neighbours_Å": {"O–O": 1.34, "K–O": 2.66, "Rb–O": 3.03}, "neighbours": {"Rb": "8 O at 3.03 Å [RbO₈ cube]", "K1": "8 O at 2.93 Å [KO₈ cube]", "K2": "8 O at 2.66 Å", "O": "1 O at 1.34 Å, 3 K (2 at 2.66 and 1 at 2.93 Å) and 1 Rb at 3.03 Å"}, "lowest_mixture_of_other_formulas": [{"formula": "KO2", "space_group": "Immm", "share_of_atoms": 0.75, "formation_energy_eV_per_atom": -0.945, "structure_is_by_analogy": true}, {"formula": "RbO2", "space_group": "Immm", "share_of_atoms": 0.25, "formation_energy_eV_per_atom": -0.936, "structure_is_by_analogy": true}], "energy_above_that_mixture_meV_per_atom": 32}, "structure": {"cell": {"a": 7.268, "c": 8.672}, "sites": [["Rb", "2a", 0, 0, 0], ["K", "2b", 0, 0, 0.5], ["K", "4d", 0, 0.5, 0.25], ["O", "16m", 0.2444, 0.2444, 0.3268]], "relaxed_in": "r²SCAN", "before_relaxation": {"source": "a calculated one from the Alexandria database", "space_group": "I4/mmm", "cell": {"a": 7.379, "c": 8.867}, "sites": [["Rb", "2a", 0, 0, 0], ["K", "2b", 0, 0, 0.5], ["K", "4d", 0, 0.5, 0.25], ["O", "16m", 0.2441, 0.2441, 0.3263]]}}, "notes_on_the_results": {"notes": ["DFT reaches this structure both by itself and after a learned potential has taken the relaxation's first steps. No distortion of lower symmetry was looked for, except any that an order of spins or orbitals brings, so the crystal may be unstable against one.", "The magnetic order is undecided, since the lowest states are too close to rank with confidence.", "The gap depends on the order: in r²SCAN and on the same k-points, another state, with a net moment of 2.0 μB per formula unit, has a gap that is 0.11 eV narrower."]}, "run_times": {"relaxation_and_ground_state": ["The learned potential PET-MAD, first guess at the structure, which DFT may not use (12 atoms): 17 s on 4 vCPUs (AMD EPYC).", "r²SCAN single point, 6 runs (12 atoms): from 9 s (5×5×5 k-mesh, light settings) to 17 s (5×5×5 k-mesh, spin-polarised, light settings) on 4 vCPUs (Intel Xeon), summing to 83 s.", "r²SCAN single point, 8 runs (spin-polarised): from 7 s (12 atoms, 5×5×5 k-mesh, light settings) to 26 s (12 atoms, 384 k-points) on 16 vCPUs (Intel Xeon), summing to 1.8 min.", "r²SCAN relaxation, 3 runs (12 atoms, spin-polarised): from 5 s (75 k-points, 5 steps) to 17 s (192 k-points, 2 steps) on 16 vCPUs, summing to 38 s.", "r²SCAN single point with band energies, 2 runs (24 atoms, 192 k-points, spin-polarised): 13 s (bands at 6 k-points) and 17 s (bands at 40 k-points) on 16 vCPUs (AMD EPYC).", "Together these used 53 vCPU-minutes."]}}